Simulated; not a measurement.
{"formula": "PtAuAl2", "space_group": "P4mm", "property": "Bader charges", "method": {"name": "r²SCAN, with Bader's analysis of the density", "program": "our DFT code", "known_error": "In our tests on over 100 crystals, our DFT code's and VASP's mean charges of an element differed by 0.01 e in the median, and by about 0.3 e at most, in perchlorates, where our DFT code's match a calculation with all the electrons."}, "notes": ["Sites are numbered by element in the order of the structure's list, and are given only where an element's atoms differ by 0.05 e or more.", "A Bader charge is not an oxidation state: in a salt it's usually smaller, and in an alloy it also counts how the atoms share the space.", "Our own script averages the atoms' charges, and gives any maximum of the density on a bond between two like atoms of a non-metal or metalloid to those atoms.", "Electrons between the atoms, as in an electride, count as an atom's unless the density has a maximum there.", "The values leave out spin–orbit coupling."], "structure": {"cell": {"a": 3.454, "c": 5.283}, "sites": [["Pt", "1a", 0, 0, 0], ["Au", "1b", 0.5, 0.5, 0.3413], ["Al", "1a", 0, 0, 0.5229], ["Al", "1b", 0.5, 0.5, 0.8362]], "relaxed_in": "r²SCAN", "starting_structure": "a calculated one from the Alexandria database"}, "values": {"mean_charges_e": {"Pt": -2.19, "Au": -1.82, "Al": 2.01}, "charges_of_unlike_sites_e": {"Al1": 1.97, "Al2": 2.04}, "mean_basin_volumes_Å3": {"Pt": 26.0, "Au": 25.1, "Al": 6.0}}, "ground_state": {"method": "r²SCAN", "program": "our DFT code", "energy_above_hull_meV_per_atom": 87, "magnetic_order": "none"}, "run_times": {"this_property": ["Our DFT code, r²SCAN single point with Bader charges (4 atoms, 3,388 k-points): 42 s on 4 vCPUs (Intel Xeon)."]}}